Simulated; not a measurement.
{"molecule": "YFCl2", "what": "The cross section and rate for the ionisation of dichlorofluoroyttrium by electrons, with its polarisability, in the gas", "formula": "Cl2FY", "about": "Each species is calculated as one molecule in vacuum, in its lowest form found. Molecules are chosen to fill series, and some have never been made.", "series": ["The ions of MFCl2, in the gas", "The ions of YCl2X, in the gas", "The ions of YF₃₋ₙClₙ, in the gas"], "method": {"structure": "The lowest form found of the neutral, a singlet, from starts that the learned potential OrbMol-v2 proposed. It was relaxed in ωB97X-D3(BJ), in PySCF.", "cross_section": "The binary-encounter-Bethe (BEB) model of Kim and Rudd (Phys. Rev. A 50, 3954), a formula with no fitted constant, on the binding and kinetic energies of Hartree–Fock orbitals from PySCF 2.15.1. Those are in def2-TZVP. The level with the largest share (95%) of the orbital that ωB97X-D3(BJ)'s ion lacks is moved to ωB97M-V's vertical ionisation energy, as is any that lies above that, and the others keep Hartree–Fock's energies, which are often too deep. The rates depend strongly on those levels, so they're rougher than the peak. It's the total over all the ions that a collision gives, but leaves out excitation followed by autoionisation. Orbitals of like energies are listed together. Atoms beyond Ne have that basis uncontracted, and SBKJC core potentials, after Huo and Kim (Chem. Phys. Lett. 319, 576). Ionisation from those cores is left out.", "on_G₀W₀'s_levels": "The same sum, on ωB97X-D3(BJ)'s orbitals in that basis, with their binding energies from PySCF's G₀W₀ (density-fitted, by analytic continuation), and with no level moved. Each estimates a band of the photoelectron spectrum, without spin–orbit coupling, though beyond about 20 eV a real band often breaks up into satellites. Levels that DFT puts deeper than 40 eV only keep DFT's energies, and are marked so. A level's make-up is Löwdin's, in the free atoms' orbitals.", "dipole_and_polarisability": "ωB97M-V without its VV10 term, in PySCF, with all electrons in x2c-TZVPPall and diffuse functions. The polarisability is the electronic part alone, from the dipole in small static fields."}, "checks_against_measurements": ["On 1 measured peak cross section of a transition metal's compound, BEB on Hartree–Fock's levels is off by 0.30 Å² (2.0%), but that is too few to judge. BEB on G₀W₀'s levels is off by 9.7%.", "The rates, and the cross sections away from the peak, aren't checked.", "On 23 measured first photoelectron bands of transition metals' compounds (mostly closed shells), G₀W₀ is off by a mean of 0.25 eV (2.6%) and at most 0.7 eV, which passes the limit of 5% that was set beforehand. Their deeper levels aren't checked.", "On 16 measured polarisabilities (of hydrides, halides, three metallocenes and OsO4), ωB97M-V is off by a mean of 0.31 Å³ (3.6%), which passes the limit of 6% that was set beforehand, as do its trends. It had no case like this one, so this counts as unchecked."], "vertical_ionisation_energy_eV": {"ωB97M-V": 11.61, "PBE0-D3(BJ)": 11.12, "r²SCAN-D4": 10.89, "B2GP-PLYP-D3(BJ)": 11.44, "CCSD(T)": 11.68}, "Hartree–Fock_orbitals_[binding_eV,kinetic_eV,electrons]": [[12.3, 22.7, 2, "moved to the ionisation energy"], [12.6, 22.0, 6], [13.0, 26.2, 2], [13.6, 23.8, 2], [16.7, 78.5, 4], [17.0, 82.0, 2], [28.5, 16.2, 4], [36.3, 52.1, 2], [37.4, 35.7, 4], [42.2, 90.6, 2], [62.6, 24.4, 2], [714.2, 1013.4, 2]], "BEB_cross_section_Å²": {"12 eV": 0.0422, "15 eV": 1.31, "20 eV": 3.9, "30 eV": 7.25, "50 eV": 10.0, "70 eV": 10.7, "100 eV": 10.5, "200 eV": 8.47, "500 eV": 5.04, "1000 eV": 3.08}, "its_peak": {"eV": 77, "Å²": 10.8}, "BEB_rate_coefficient_for_Maxwellian_electrons_m³_per_s": {"kT = 2 eV": {"value": 1.6e-16, "with_the_methods'_highest_and_lowest_ionisation_energies": [1.6e-16, 1.9e-16]}, "kT = 3 eV": {"value": 1.7e-15, "with_the_methods'_highest_and_lowest_ionisation_energies": [1.7e-15, 1.9e-15]}, "kT = 5 eV": {"value": 1.3e-14, "with_the_methods'_highest_and_lowest_ionisation_energies": [1.3e-14, 1.4e-14]}, "kT = 10 eV": {"value": 7.2e-14, "with_the_methods'_highest_and_lowest_ionisation_energies": [7.2e-14, 7.4e-14]}}, "on_G₀W₀'s_levels": {"G₀W₀_levels_[binding_eV,kinetic_eV,electrons,make-up]": [[11.8, 23.2, 6, "95% Cl 3p"], [12.0, 21.9, 2, "88% Cl 3p"], [12.3, 28.5, 2, "87% Cl 3p"], [12.8, 24.1, 2, "86% Cl 3p"], [14.7, 79.1, 6, "90% F 2p"], [24.1, 16.1, 4, "89% Cl 3s"], [32.9, 75.4, 2, "51% Y 4p, 43% F 2s"], [34.3, 35.7, 4, "98% Y 4p"], [36.6, 68.6, 2, "49% F 2s, 45% Y 4p"], [55.5, 24.5, 2, "98% Y 4s", "DFT's"], [672.8, 1012.9, 2, "100% F 1s", "DFT's"]], "BEB_cross_section_Å²": {"12 eV": 0.0499, "15 eV": 1.76, "20 eV": 4.71, "30 eV": 8.42, "50 eV": 11.4, "70 eV": 12.1, "100 eV": 11.8, "200 eV": 9.41, "500 eV": 5.57, "1000 eV": 3.38}, "its_peak": {"eV": 74, "Å²": 12.1}, "BEB_rate_coefficient_for_Maxwellian_electrons_m³_per_s": {"kT = 2 eV": 2.2e-16, "kT = 3 eV": 2.2e-15, "kT = 5 eV": 1.6e-14, "kT = 10 eV": 8.4e-14}, "agreement": "Its first level, at 11.71 eV, is 1% above ωB97M-V's vertical ionisation energy without its spin–orbit shift. Its peak is 13% above that on Hartree–Fock's levels, and its rate at kT = 3 eV is 29% above theirs."}, "in_ωB97M-V": {"dipole_moment_D": 0.56, "mean_polarisability_Å³": 9.32}, "atoms_in_ωB97X-D3(BJ)_Å": "Y 0.000 0.000 0.000; F -0.408 -0.122 -1.932; Cl 1.743 1.552 0.740; Cl -1.270 -1.392 1.564", "run_times": ["ωB97X-D3(BJ) relaxations of a neutral species, with its vibrations, and its single points in four functionals and with spin–orbit coupling, and its ions at that structure, its Hartree–Fock orbitals and its dipole in small fields, in PySCF (4 atoms): 406 s on 4 vCPUs (AMD EPYC).", "ωB97X-D3(BJ) single points of a neutral and its cation, with the neutral's Hartree–Fock orbitals and G0W0 levels, in PySCF (4 atoms): 42 s on 4 vCPUs (AMD EPYC)."]}